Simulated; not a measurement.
{"formula": "Pb3MnCl8", "space_group": "C222", "property": "orbital make-up of the electronic states", "method": {"name": "r²SCAN+U+rVV10 (U = 1.7 eV on Mn), with Löwdin's projections of the states", "program": "our DFT code", "known_error": "In our tests on eleven compounds of Cr to Ni, VASP's U, which acts on other orbitals than our DFT code's, gave the d states 1 to 9 points more of the valence edge, in one made the lowest empty state another band's, and moved the d states' centre up by up to 0.4 eV and the anion's p down by up to 0.6 in the five where those were compared, while another choice of orbitals often changes a share by 10 to 60% of itself."}, "notes": ["Our DFT code projects the states on free atoms' orbitals, made orthogonal by Löwdin's method, and our own script averages over energy, so counts and shares are approximate.", "A shell's centre is the mean energy of the middle 80% of its filled states, over all its element's atoms, and its marks are the means around their 10% and 90% points. Its count includes its share of the bonds, so a formally empty shell has one too.", "Energies are from the valence-band top, and states are counted down to −12 eV, or −17 for Pb 6s, Pb 6p and Cl 3p. A shell may have gaps between its marks, so its centre is a mean and needn't be a level. Weight in a distant band can pull a mark far out, and the centre too.", "The U lowers the filled states of the shell that it acts on and raises the empty ones, so these figures depend on its size.", "The shares of the highest filled and the lowest empty state are means over any states that are degenerate with them. Those within 0.3 eV can differ, since a flatter band nearby can outweigh that state.", "The rest of the states lies in shells that aren't named, such as most elements' outer s, or in no orbital, as between the atoms. Most metals' empty p shells aren't projected on, so their neighbours' counts and shares take in part of that weight.", "These states are calculated without spin–orbit coupling, which would split Pb 6p.", "The remaining notes are on the crystal's structure and ground state.", "In our tests on five chlorides and bromides, the gap in r²SCAN with a U was up to 1.5 eV too narrow.", "With spin–orbit coupling a gap in r²SCAN+U+rVV10 is usually too narrow, so it needn't be nearer the real one than the gap without.", "r²SCAN+U+rVV10 can choose the wrong magnetic order, or give one to a crystal that really has none."], "caution": "The crystal's structure or ground state is in some doubt; see the notes after the results.", "structure": {"cell": {"a": 7.932, "b": 11.784, "c": 8.166}, "sites": [["Pb", "2a", 0, 0, 0], ["Pb", "4k", 0.25, 0.25, 0.7436], ["Mn", "2d", 0, 0, 0.5], ["Cl", "4g", 0, 0.2454, 0], ["Cl", "4h", 0, 0.2156, 0.5], ["Cl", "8l", 0.2295, 0.0048, 0.7227]], "relaxed_in": "r²SCAN+U+rVV10 (U = 1.7 eV on Mn)", "starting_structure": "a calculated one from the Alexandria database"}, "values": {"filled_shells": {"Pb 6s": {"electrons_per_atom": 2.0, "centre_eV": -6.36, "lower_mark_eV": -8.3, "upper_mark_eV": -0.8}, "Pb 6p": {"electrons_per_atom": 1.2, "centre_eV": null, "lower_mark_eV": null, "upper_mark_eV": -2.2}, "Mn 3d": {"electrons_per_atom": 5.2, "centre_eV": -2.97, "lower_mark_eV": -4.1, "upper_mark_eV": -0.7}, "Cl 3p": {"electrons_per_atom": 5.5, "centre_eV": -2.36, "lower_mark_eV": -4.0, "upper_mark_eV": -1.1}}, "shares_within_0.3_eV_of_the_valence_band_top_percent": {"Cl 3p": 69, "Pb 6s": 26, "Mn 3d": 3, "Pb 6p": 2, "the rest": 1}, "shares_within_0.3_eV_of_the_conduction_band_bottom_percent": {"Pb 6p": 80, "Cl 3p": 6, "Mn 3d": 1, "the rest": 13}, "shares_of_the_highest_filled_state_percent": {"Cl 3p": 70, "Pb 6s": 28, "Mn 3d": 2, "the rest": 1}, "shares_of_the_lowest_empty_state_percent": {"Pb 6p": 82, "Cl 3p": 4, "the rest": 14}, "other_spins_edge_below_the_valence_band_top_eV": 0.09, "other_spins_edge_above_the_conduction_band_bottom_eV": 0.0, "top_and_bottom_have_opposite_spins": false}, "ground_state": {"method": "r²SCAN+U+rVV10", "program": "our DFT code", "energy_above_hull_meV_per_atom": 94, "magnetic_order": "ferromagnetic", "kind_of_order_is_decided_in_this_method": false}, "notes_on_the_results": {"notes": ["Part of Pb 6p lies far down, among the s bands, which pull its lower mark down to −14.7 eV, and can pull its centre too, which comes out at −5.01 eV, so neither is given as a value.", "The remaining notes are on the crystal's structure and ground state.", "The magnetic order is undecided, since the lowest states are too close to rank with confidence. The spins lie 7.1 Å or more apart and hardly couple, so they would be paramagnetic at all but the lowest temperatures."]}, "run_times": {"this_property": ["Our DFT code, r²SCAN+U+rVV10 single point with density of states (12 atoms, 48 k-points, 567-point k-mesh for the density of states, spin-polarised): 94 s on 16 vCPUs (Intel Xeon)."]}}